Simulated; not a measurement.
{"formula": "PuMgNi2As2", "space_group": "P-3m1", "property": "magnetic ground state among collinear orders", "method": {"name": "r²SCAN", "program": "dft", "known_error": "On compounds of Ce, Yb and the actinides in our tests, it told rightly whether a magnet has a net moment or is an antiferromagnet in 29 of 41, and gave moments to 30 of 43 that have no magnetic order."}, "notes": ["The moments are spins alone, and a site's is that within a sphere whose radius is about 0.4 of its atom's shortest bond.", "The values with spin–orbit coupling rest on a further run, with no atom moved and the spins started along c. All the others leave it out. A small change in an actinide's spin doesn't show that the coupling matters little.", "A partly filled 5f shell has several states in r²SCAN, and a calculation can end in one that is up to 0.1 eV per atom above the lowest, with another gap and another ranking of the magnetic orders. In our tests, r²SCAN's volumes for metals with moments on plutonium ran from 6% too small to 10% too large.", "The moments on plutonium are the spins alone, without the orbital moment, which opposes the spin and is usually as large or larger. The real moments on plutonium, and their order, may be quite different, and in many such metals they vanish. With five 5f electrons plutonium's real moment is about 1 μB at most, and with six it is zero, so a larger spin here doesn't mean a larger real moment.", "The fillings of the 5f orbitals in these states weren't compared, so some of the difference between them may not be a coupling of the spins.", "DFT can miss strong correlation in the 5f bands of plutonium, so the real states at the Fermi level may be quite different.", "r²SCAN can give a metal moments that are too large, or that the real one lacks, and can choose the wrong order."], "caution": "Some of these results are doubtful; see the notes after them.", "structure": {"cell": {"a": 4.075, "c": 6.863}, "sites": [["Pu", "1a", 0, 0, 0], ["Mg", "1b", 0, 0, 0.5], ["Ni", "2d", "1/3", "2/3", 0.3167], ["As", "2d", "1/3", "2/3", 0.7322]], "relaxed_in": "r²SCAN", "starting_structure": "a calculated one from the Alexandria database"}, "values": {"magnetic_order": "antiferromagnetic", "kind_of_order_is_decided_in_this_method": true, "net_moment_μB_per_formula_unit": 0.0, "site_moments_μB": {"Pu": [4.81, -4.81], "Ni": [0.05, -0.05]}, "with_spin_orbit": {"sizes_of_spin_moments_μB": {"Pu": 4.55}}, "without_it_on_the_same_k_points": {"sizes_of_spin_moments_μB": {"Pu": 4.8}}, "list_of_orders": [{"order": "the ground state's order (spins opposed in 2/3 of the Pu–Pu pairs at 4.07 Å, none at 6.93 Å and 2/3 at 7.04 Å)", "energy_meV_per_magnetic_atom": -53}, {"order": "spins opposed in 2/3 of the Pu–Pu pairs at 4.07 Å, all at 6.93 Å and 2/3 at 7.04 Å", "energy_meV_per_magnetic_atom": -53}, {"order": "spins opposed in 2/3 of the Pu–Pu pairs at 4.07 Å, none at 6.93 Å and 1/3 at 7.04 Å", "energy_meV_per_magnetic_atom": -51}, {"order": "spins opposed in none of the Pu–Pu pairs at 4.07 Å, all at 6.93 Å and none at 7.04 Å", "energy_meV_per_magnetic_atom": -51}, {"order": "parallel spins", "energy_meV_per_magnetic_atom": 0}]}, "ground_state": {"method": "r²SCAN", "program": "dft", "energy_above_hull_meV_per_atom": 20}, "notes_on_the_results": {"notes": ["By their coarse meshes of k-points, the list's energies can be several meV off.", "Spins are opposed in 2/3 of the Pu–Pu pairs at 4.08 Å. The spins form alternating (100) layers, 3.5 Å apart.", "This is the lowest state found from six collinear starts. The list's distances and energies, per Pu, are from rougher runs with fewer k-points, on the structure relaxed from parallel spins. With the two compared states relaxed and with the full k-points, this state lies 59 meV per Pu below parallel spins. The list leaves out further states, from −48 up.", "In its magnetic order, a distortion strains the crystal by up to 0.5%, which is averaged out in the structure that is given."]}}